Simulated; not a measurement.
{"material": "amorphous Ba₀.₈Ti₀.₂O₁.₂ on 4H-SiC", "family": "amorphous insulators on GaN and silicon carbide", "design": {"channel": "4H-SiC", "host": "Ba", "guest": "Ti", "share": 0.2, "nitrogen": 0}, "what": "one periodic stack of amorphous Ba₀.₈Ti₀.₂O₁.₂ and 4H-SiC(0001), with two interfaces", "formula": "Ba32Ti8C120H24O60Si120", "method": "Quenched from the melt with the learned potential PET-MAD, and partly relaxed in r²SCAN with the channel's inner planes held. The barriers use this stack's line-up, HSE06 edges for the channel, and dielectric-dependent PBE0 edges for the vibrating glass. The channel is two mirrored halves, whose backs are capped with hydrogen and face each other across a gap.", "check_against_measurements": {"summary": "Barriers for holes were compared with 18 photoemission values from three groups, mostly of simple oxides on GaN. A change of insulator within one group's values was 0.63 eV off, against 1.03 eV for predicting no change, but among the metal oxides alone it was hardly better than predicting no change. Barriers for electrons failed the same check (1.6 eV off, no better than no change), and oxynitrides, the interface's own dipole and the other properties are unchecked.", "properties": {"barrier for holes": {"bar": "missed, with an error in a change of 0.63 eV, where 0.5 was allowed and predicting no change gives 1.03", "least_change_taken_as_resolved": "0.65 eV"}}, "failed": {"barrier for electrons": "an error in a change of 1.63 eV, against a bar of 0.50 and 1.60 for predicting no change"}}, "known_limit": "Against 12 measured cases on GaN and SiC, ten of this method's conduction edges were within about 0.8 eV, as often high as low. MgO's was about 3 eV too low, and that of an oxide of Al and Ti 1.5 eV too high. So a change in the barrier for electrons between insulators was no better than predicting none.", "caveats": ["By our own rule, a cell is partly crystallised if its cations' strongest Bragg peak is over half a perfect crystal's. Glassy ones have 0.15 to 0.4 of it, and some lie between.", "The hybrid's gaps of these glasses can miss those of real films by about 2 eV either way. Silica's is 9.9 eV against a measured 8.9 (Afanas'ev and Stesmans, 2000), and MgO's barriers on GaN are 2.3 eV for holes and 0.1 for electrons, against a measured 1.2 and 2.8 (Supardan and colleagues, 2019)."], "quench_ps": 13.8, "partly_crystallised": false, "strongest_bragg_peak_of_the_cations": 0.424, "barriers_ev": {"electrons": 0.645, "holes": 0.862}, "r2scan_gap_at_one_k_point_ev": 1.391, "largest_force_left_ev_angstrom": 0.219, "structure_from_learned_potential": {"lattice_angstrom": [[9.228, 5.328, 0.0], [-9.228, 5.328, 0.0], [0.0, 0.0, 50.793]], "sites_fractional": [["Si", 0.001, 0.5042, 0.542], ["Si", 0.1664, 0.8311, 0.5407], ["Si", 0.9999, 0.0007, 0.5409], ["Si", 0.1642, 0.3283, 0.5419], ["Si", 0.332, 0.6646, 0.5428], ["Si", 0.3351, 0.1626, 0.541], ["Si", 0.5022, 0.4953, 0.5415], ["Si", 0.665, 0.8308, 0.5416], ["Si", 0.5017, 0.9966, 0.5408], ["Si", 0.6703, 0.33, 0.5405], ["Si", 0.8314, 0.6648, 0.5302], ["Si", 0.8345, 0.1679, 0.5282], ["C", 0.1669, 0.6654, 0.5281], ["C", 0.3343, 0.9966, 0.5278], ["C", 0.1667, 0.1642, 0.5281], ["C", 0.3331, 0.4967, 0.5294], ["C", 0.4998, 0.8296, 0.5283], ["C", 0.5026, 0.3305, 0.528], ["C", 0.6643, 0.666, 0.5271], ["C", 0.8326, 0.9979, 0.5271], ["C", 0.6649, 0.164, 0.5259], ["C", 0.8341, 0.4985, 0.527], ["C", 0.9998, 0.834, 0.5272], ["C", 0.0019, 0.3371, 0.5275], ["Si", 0.1676, 0.6668, 0.4909], ["Si", 0.3335, 0.9989, 0.4906], ["Si", 0.1675, 0.1668, 0.4907], ["Si", 0.3332, 0.4991, 0.4914], ["Si", 0.4988, 0.832, 0.4909], ["Si", 0.4997, 0.3326, 0.4907], ["Si", 0.6643, 0.6662, 0.4894], ["Si", 0.8329, 0.9983, 0.4892], ["Si", 0.6641, 0.1657, 0.4888], ["Si", 0.8336, 0.4991, 0.4893], ["Si", 0.0017, 0.8348, 0.4894], ["Si", 0.0026, 0.336, 0.4895], ["C", 0.1667, 0.5, 0.4777], ["C", 0.3333, 0.8333, 0.4777], ["C", 0.1667, 1.0, 0.4777], ["C", 0.3333, 0.3333, 0.4777], ["C", 0.5, 0.6667, 0.4777], ["C", 0.5, 0.1667, 0.4777], ["C", 0.6667, 0.5, 0.4777], ["C", 0.8333, 0.8333, 0.4777], ["C", 0.6667, 1.0, 0.4777], ["C", 0.8333, 0.3333, 0.4777], ["C", 0.0, 0.6667, 0.4777], ["C", 0.0, 0.1667, 0.4777], ["Si", 0.1667, 0.5, 0.4404], ["Si", 0.3333, 0.8333, 0.4404], ["Si", 0.1667, 1.0, 0.4404], ["Si", 0.3333, 0.3333, 0.4404], ["Si", 0.5, 0.6667, 0.4404], ["Si", 0.5, 0.1667, 0.4404], ["Si", 0.6667, 0.5, 0.4404], ["Si", 0.8333, 0.8333, 0.4404], ["Si", 0.6667, 1.0, 0.4404], ["Si", 0.8333, 0.3333, 0.4404], ["Si", 0.0, 0.6667, 0.4404], ["Si", 0.0, 0.1667, 0.4404], ["C", 0.1667, 0.6667, 0.428], ["C", 0.3333, 0.0, 0.428], ["C", 0.1667, 0.1667, 0.428], ["C", 0.3333, 0.5, 0.428], ["C", 0.5, 0.8333, 0.428], ["C", 0.5, 0.3333, 0.428], ["C", 0.6667, 0.6667, 0.428], ["C", 0.8333, 0.0, 0.428], ["C", 0.6667, 0.1667, 0.428], ["C", 0.8333, 0.5, 0.428], ["C", 0.0, 0.8333, 0.428], ["C", 0.0, 0.3333, 0.428], ["Si", 0.1667, 0.6667, 0.3908], ["Si", 0.3333, 0.0, 0.3908], ["Si", 0.1667, 0.1667, 0.3908], ["Si", 0.3333, 0.5, 0.3908], ["Si", 0.5, 0.8333, 0.3908], ["Si", 0.5, 0.3333, 0.3908], ["Si", 0.6667, 0.6667, 0.3908], ["Si", 0.8333, 0.0, 0.3908], ["Si", 0.6667, 0.1667, 0.3908], ["Si", 0.8333, 0.5, 0.3908], ["Si", 0.0, 0.8333, 0.3908], ["Si", 0.0, 0.3333, 0.3908], ["C", 1.0, 0.5, 0.3785], ["C", 0.1667, 0.8333, 0.3785], ["C", 0.0, 0.0, 0.3785], ["C", 0.1667, 0.3333, 0.3785], ["C", 0.3333, 0.6667, 0.3785], ["C", 0.3333, 0.1667, 0.3785], ["C", 0.5, 0.5, 0.3785], ["C", 0.6667, 0.8333, 0.3785], ["C", 0.5, 1.0, 0.3785], ["C", 0.6667, 0.3333, 0.3785], ["C", 0.8333, 0.6667, 0.3785], ["C", 0.8333, 0.1667, 0.3785], ["Si", 1.0, 0.5, 0.3412], ["Si", 0.1667, 0.8333, 0.3412], ["Si", 0.0, 0.0, 0.3412], ["Si", 0.1667, 0.3333, 0.3412], ["Si", 0.3333, 0.6667, 0.3412], ["Si", 0.3333, 0.1667, 0.3412], ["Si", 0.5, 0.5, 0.3412], ["Si", 0.6667, 0.8333, 0.3412], ["Si", 0.5, 1.0, 0.3412], ["Si", 0.6667, 0.3333, 0.3412], ["Si", 0.8333, 0.6667, 0.3412], ["Si", 0.8333, 0.1667, 0.3412], ["C", 0.1667, 0.6667, 0.3288], ["C", 0.3333, 0.0, 0.3288], ["C", 0.1667, 0.1667, 0.3288], ["C", 0.3333, 0.5, 0.3288], ["C", 0.5, 0.8333, 0.3288], ["C", 0.5, 0.3333, 0.3288], ["C", 0.6667, 0.6667, 0.3288], ["C", 0.8333, 0.0, 0.3288], ["C", 0.6667, 0.1667, 0.3288], ["C", 0.8333, 0.5, 0.3288], ["C", 0.0, 0.8333, 0.3288], ["C", 0.0, 0.3333, 0.3288], ["H", 0.1667, 0.6667, 0.3078], ["H", 0.3333, 0.0, 0.3078], ["H", 0.1667, 0.1667, 0.3078], ["H", 0.3333, 0.5, 0.3078], ["H", 0.5, 0.8333, 0.3078], ["H", 0.5, 0.3333, 0.3078], ["H", 0.6667, 0.6667, 0.3078], ["H", 0.8333, 0.0, 0.3078], ["H", 0.6667, 0.1667, 0.3078], ["H", 0.8333, 0.5, 0.3078], ["H", 0.0, 0.8333, 0.3078], ["H", 0.0, 0.3333, 0.3078], ["Si", 0.9978, 0.4986, 0.9966], ["Si", 0.1666, 0.8289, 0.9982], ["Si", 0.0004, 0.0079, 0.9987], ["Si", 0.1632, 0.3358, 0.9973], ["Si", 0.3366, 0.6679, 0.9988], ["Si", 0.3316, 0.1675, 0.9983], ["Si", 0.498, 0.5017, 0.9977], ["Si", 0.6707, 0.8419, 0.0004], ["Si", 0.4988, 0.0001, 0.0096], ["Si", 0.6597, 0.3302, 0.9989], ["Si", 0.833, 0.668, 0.0073], ["Si", 0.8261, 0.1631, 0.9991], ["C", 0.166, 0.6643, 0.0111], ["C", 0.3297, 0.9987, 0.0122], ["C", 0.1675, 0.17, 0.0116], ["C", 0.3335, 0.5009, 0.0114], ["C", 0.5012, 0.8336, 0.0135], ["C", 0.4976, 0.3358, 0.0113], ["C", 0.665, 0.669, 0.0117], ["C", 0.8342, 0.0025, 0.0129], ["C", 0.6646, 0.1692, 0.0138], ["C", 0.8308, 0.4985, 0.0114], ["C", 0.0019, 0.8363, 0.0115], ["C", 0.9951, 0.3327, 0.011], ["Si", 0.1662, 0.6651, 0.0486], ["Si", 0.3316, 0.9999, 0.0502], ["Si", 0.1669, 0.1685, 0.0487], ["Si", 0.3324, 0.4989, 0.0487], ["Si", 0.5001, 0.8324, 0.0507], ["Si", 0.4987, 0.3341, 0.0488], ["Si", 0.6655, 0.6667, 0.0499], ["Si", 0.8344, 0.0013, 0.0495], ["Si", 0.6675, 0.1682, 0.0507], ["Si", 0.8333, 0.4989, 0.0496], ["Si", 0.0011, 0.8345, 0.0497], ["Si", 0.0001, 0.3335, 0.0484], ["C", 0.1667, 0.5, 0.0619], ["C", 0.3333, 0.8333, 0.0619], ["C", 0.1667, 1.0, 0.0619], ["C", 0.3333, 0.3333, 0.0619], ["C", 0.5, 0.6667, 0.0619], ["C", 0.5, 0.1667, 0.0619], ["C", 0.6667, 0.5, 0.0619], ["C", 0.8333, 0.8333, 0.0619], ["C", 0.6667, 1.0, 0.0619], ["C", 0.8333, 0.3333, 0.0619], ["C", 0.0, 0.6667, 0.0619], ["C", 0.0, 0.1667, 0.0619], ["Si", 0.1667, 0.5, 0.0991], ["Si", 0.3333, 0.8333, 0.0991], ["Si", 0.1667, 1.0, 0.0991], ["Si", 0.3333, 0.3333, 0.0991], ["Si", 0.5, 0.6667, 0.0991], ["Si", 0.5, 0.1667, 0.0991], ["Si", 0.6667, 0.5, 0.0991], ["Si", 0.8333, 0.8333, 0.0991], ["Si", 0.6667, 1.0, 0.0991], ["Si", 0.8333, 0.3333, 0.0991], ["Si", 0.0, 0.6667, 0.0991], ["Si", 0.0, 0.1667, 0.0991], ["C", 0.1667, 0.6667, 0.1116], ["C", 0.3333, 0.0, 0.1116], ["C", 0.1667, 0.1667, 0.1116], ["C", 0.3333, 0.5, 0.1116], ["C", 0.5, 0.8333, 0.1116], ["C", 0.5, 0.3333, 0.1116], ["C", 0.6667, 0.6667, 0.1116], ["C", 0.8333, 0.0, 0.1116], ["C", 0.6667, 0.1667, 0.1116], ["C", 0.8333, 0.5, 0.1116], ["C", 0.0, 0.8333, 0.1116], ["C", 0.0, 0.3333, 0.1116], ["Si", 0.1667, 0.6667, 0.1487], ["Si", 0.3333, 0.0, 0.1487], ["Si", 0.1667, 0.1667, 0.1487], ["Si", 0.3333, 0.5, 0.1487], ["Si", 0.5, 0.8333, 0.1487], ["Si", 0.5, 0.3333, 0.1487], ["Si", 0.6667, 0.6667, 0.1487], ["Si", 0.8333, 0.0, 0.1487], ["Si", 0.6667, 0.1667, 0.1487], ["Si", 0.8333, 0.5, 0.1487], ["Si", 0.0, 0.8333, 0.1487], ["Si", 0.0, 0.3333, 0.1487], ["C", 1.0, 0.5, 0.161], ["C", 0.1667, 0.8333, 0.161], ["C", 0.0, 0.0, 0.161], ["C", 0.1667, 0.3333, 0.161], ["C", 0.3333, 0.6667, 0.161], ["C", 0.3333, 0.1667, 0.161], ["C", 0.5, 0.5, 0.161], ["C", 0.6667, 0.8333, 0.161], ["C", 0.5, 1.0, 0.161], ["C", 0.6667, 0.3333, 0.161], ["C", 0.8333, 0.6667, 0.161], ["C", 0.8333, 0.1667, 0.161], ["Si", 1.0, 0.5, 0.1983], ["Si", 0.1667, 0.8333, 0.1983], ["Si", 0.0, 0.0, 0.1983], ["Si", 0.1667, 0.3333, 0.1983], ["Si", 0.3333, 0.6667, 0.1983], ["Si", 0.3333, 0.1667, 0.1983], ["Si", 0.5, 0.5, 0.1983], ["Si", 0.6667, 0.8333, 0.1983], ["Si", 0.5, 1.0, 0.1983], ["Si", 0.6667, 0.3333, 0.1983], ["Si", 0.8333, 0.6667, 0.1983], ["Si", 0.8333, 0.1667, 0.1983], ["C", 0.1667, 0.6667, 0.2107], ["C", 0.3333, 0.0, 0.2107], ["C", 0.1667, 0.1667, 0.2107], ["C", 0.3333, 0.5, 0.2107], ["C", 0.5, 0.8333, 0.2107], ["C", 0.5, 0.3333, 0.2107], ["C", 0.6667, 0.6667, 0.2107], ["C", 0.8333, 0.0, 0.2107], ["C", 0.6667, 0.1667, 0.2107], ["C", 0.8333, 0.5, 0.2107], ["C", 0.0, 0.8333, 0.2107], ["C", 0.0, 0.3333, 0.2107], ["H", 0.1667, 0.6667, 0.2318], ["H", 0.3333, 0.0, 0.2318], ["H", 0.1667, 0.1667, 0.2318], ["H", 0.3333, 0.5, 0.2318], ["H", 0.5, 0.8333, 0.2318], ["H", 0.5, 0.3333, 0.2318], ["H", 0.6667, 0.6667, 0.2318], ["H", 0.8333, 0.0, 0.2318], ["H", 0.6667, 0.1667, 0.2318], ["H", 0.8333, 0.5, 0.2318], ["H", 0.0, 0.8333, 0.2318], ["H", 0.0, 0.3333, 0.2318], ["Ba", 0.3946, 0.3143, 0.6708], ["O", 0.8272, 0.836, 0.7123], ["Ba", 0.7162, 0.7602, 0.82], ["O", 0.7306, 0.7209, 0.9289], ["O", 0.9471, 0.5386, 0.8948], ["O", 0.5907, 0.2756, 0.8166], ["Ba", 0.4448, 0.9713, 0.7422], ["O", 0.5111, 0.4002, 0.9012], ["O", 0.6982, 0.3223, 0.571], ["O", 0.6613, 0.4224, 0.6497], ["Ba", 0.337, 0.8997, 0.6059], ["Ba", 0.587, 0.6396, 0.7383], ["O", 0.5481, 0.9389, 0.6929], ["O", 0.7861, 0.1394, 0.9688], ["Ba", 0.0219, 0.8228, 0.7414], ["Ba", 0.5425, 0.326, 0.6056], ["O", 0.9733, 0.5063, 0.7493], ["O", 0.533, 0.7769, 0.8448], ["O", 0.6599, 0.8233, 0.6494], ["Ba", 0.3012, 0.2929, 0.932], ["O", 0.3848, 0.1054, 0.6405], ["Ba", 0.7241, 0.4806, 0.93], ["O", 0.5124, 0.5216, 0.9651], ["Ba", 0.3356, 0.7471, 0.8122], ["O", 0.8231, 0.0899, 0.8099], ["O", 0.338, 0.1575, 0.5725], ["Ba", 0.2242, 0.8907, 0.6734], ["O", 0.9989, 0.0137, 0.9674], ["Ti", 0.1579, 0.5285, 0.7588], ["O", 0.6593, 0.1668, 0.9056], ["Ba", 0.422, 0.5502, 0.8754], ["O", 0.0162, 0.8658, 0.6352], ["O", 0.7267, 0.1274, 0.7588], ["O", 0.5536, 0.4924, 0.8387], ["O", 0.1139, 0.2066, 0.6911], ["O", 0.3095, 0.3925, 0.6313], ["O", 0.1323, 0.4617, 0.7922], ["Ti", 0.7906, 0.023, 0.777], ["Ti", 0.5717, 0.7036, 0.9439], ["O", 0.9935, 0.5059, 0.5733], ["Ba", 0.1056, 0.8265, 0.8671], ["O", 0.3693, 0.6887, 0.9678], ["O", 0.3297, 0.668, 0.5747], ["O", 0.4749, 0.7311, 0.917], ["O", 0.2324, 0.967, 0.7802], ["O", 0.1464, 0.8298, 0.5721], ["Ba", 0.4924, 0.931, 0.878], ["O", 0.2582, 0.0096, 0.7187], ["O", 0.5831, 0.4956, 0.7824], ["O", 0.3019, 0.2376, 0.807], ["O", 0.526, 0.0097, 0.5721], ["Ba", 0.2278, 0.2043, 0.7472], ["Ti", 0.5097, 0.7826, 0.6718], ["Ba", 0.8228, 0.3475, 0.7929], ["Ba", 0.6886, 0.211, 0.6608], ["O", 0.9624, 0.0564, 0.7615], ["O", 0.1604, 0.3439, 0.9658], ["Ba", 0.1705, 0.4597, 0.6872], ["Ti", 0.0447, 0.4824, 0.8718], ["Ti", 0.8824, 0.4804, 0.7159], ["Ba", 0.9155, 0.2712, 0.9308], ["Ti", 0.237, 0.0357, 0.8123], ["Ba", 0.8003, 0.1189, 0.5869], ["Ba", 0.5012, 0.054, 0.9449], ["Ti", 0.5034, 0.3777, 0.8098], ["O", 0.1986, 0.6485, 0.8592], ["O", 0.3191, 0.9643, 0.8356], ["O", 0.9817, 0.9899, 0.5724], ["O", 0.7164, 0.4833, 0.7167], ["Ba", 0.6563, 0.3327, 0.8669], ["O", 0.4722, 0.6172, 0.6893], ["O", 0.1249, 0.3887, 0.8897], ["O", 0.2907, 0.7162, 0.7598], ["O", 0.3492, 0.7373, 0.6507], ["O", 0.2251, 0.4416, 0.7369], ["O", 0.8953, 0.2085, 0.6303], ["Ba", 0.0692, 0.2408, 0.8266], ["O", 0.1351, 0.3122, 0.5732], ["O", 0.5298, 0.5067, 0.5727], ["O", 0.1699, 0.8309, 0.9667], ["Ba", 0.4988, 0.6526, 0.6091], ["O", 0.9857, 0.4999, 0.965], ["Ba", 0.7797, 0.6591, 0.6736], ["Ba", 0.933, 0.0248, 0.6577], ["Ba", 0.1735, 0.1413, 0.6074], ["O", 0.68, 0.8337, 0.5731], ["O", 0.6501, 0.8331, 0.7763], ["Ba", 0.202, 0.6595, 0.9314], ["O", 0.2573, 0.9077, 0.9067], ["O", 0.3373, 0.1553, 0.9669], ["O", 0.0616, 0.9723, 0.8278], ["O", 0.9217, 0.3774, 0.8458], ["O", 0.6618, 0.8455, 0.9687], ["O", 0.009, 0.6429, 0.6981], ["Ba", 0.1182, 0.4585, 0.6109], ["Ba", 0.8539, 0.0855, 0.7168], ["O", 0.8745, 0.3299, 0.6978], ["Ba", 0.9051, 0.7361, 0.5943], ["Ba", 0.0195, 0.8743, 0.9345], ["O", 0.6518, 0.3128, 0.9678]]}, "structure_after_r2scan": {"lattice_angstrom": [[9.228, 5.328, 0.0], [-9.228, 5.328, 0.0], [0.0, 0.0, 50.793]], "sites_fractional": [["Si", 0.9998, 0.5018, 0.5413], ["Si", 0.1647, 0.8301, 0.541], ["Si", 0.0012, 0.0038, 0.5407], ["Si", 0.1645, 0.3301, 0.5418], ["Si", 0.332, 0.6661, 0.5423], ["Si", 0.3347, 0.1638, 0.5418], ["Si", 0.503, 0.4984, 0.5414], ["Si", 0.6675, 0.8339, 0.5411], ["Si", 0.5021, 0.9968, 0.5409], ["Si", 0.668, 0.3313, 0.5403], ["Si", 0.8315, 0.6653, 0.531], ["Si", 0.834, 0.1673, 0.5293], ["C", 0.1661, 0.6653, 0.5279], ["C", 0.3337, 0.9972, 0.5284], ["C", 0.1683, 0.1664, 0.5281], ["C", 0.3333, 0.4984, 0.5293], ["C", 0.5002, 0.8305, 0.5281], ["C", 0.501, 0.3314, 0.5281], ["C", 0.6653, 0.6672, 0.5268], ["C", 0.8338, 0.9991, 0.5266], ["C", 0.6652, 0.165, 0.5261], ["C", 0.8333, 0.4987, 0.5268], ["C", 0.9997, 0.8349, 0.5273], ["C", 0.0015, 0.3359, 0.527], ["Si", 0.1673, 0.6668, 0.4909], ["Si", 0.3334, 0.9988, 0.491], ["Si", 0.1678, 0.1672, 0.4909], ["Si", 0.3333, 0.4991, 0.4914], ["Si", 0.4991, 0.8322, 0.4909], ["Si", 0.4993, 0.3326, 0.4909], ["Si", 0.6647, 0.6664, 0.4894], ["Si", 0.8332, 0.9987, 0.4892], ["Si", 0.6642, 0.1657, 0.4891], ["Si", 0.8333, 0.4993, 0.4894], ["Si", 0.0014, 0.8346, 0.4895], ["Si", 0.0023, 0.3355, 0.4894], ["C", 0.1667, 0.5, 0.4777], ["C", 0.3333, 0.8333, 0.4777], ["C", 0.1667, 1.0, 0.4777], ["C", 0.3333, 0.3333, 0.4777], ["C", 0.5, 0.6667, 0.4777], ["C", 0.5, 0.1667, 0.4777], ["C", 0.6667, 0.5, 0.4777], ["C", 0.8333, 0.8333, 0.4777], ["C", 0.6667, 1.0, 0.4777], ["C", 0.8333, 0.3333, 0.4777], ["C", 0.0, 0.6667, 0.4777], ["C", 0.0, 0.1667, 0.4777], ["Si", 0.1667, 0.5, 0.4404], ["Si", 0.3333, 0.8333, 0.4404], ["Si", 0.1667, 1.0, 0.4404], ["Si", 0.3333, 0.3333, 0.4404], ["Si", 0.5, 0.6667, 0.4404], ["Si", 0.5, 0.1667, 0.4404], ["Si", 0.6667, 0.5, 0.4404], ["Si", 0.8333, 0.8333, 0.4404], ["Si", 0.6667, 1.0, 0.4404], ["Si", 0.8333, 0.3333, 0.4404], ["Si", 0.0, 0.6667, 0.4404], ["Si", 0.0, 0.1667, 0.4404], ["C", 0.1667, 0.6667, 0.428], ["C", 0.3333, 0.0, 0.428], ["C", 0.1667, 0.1667, 0.428], ["C", 0.3333, 0.5, 0.428], ["C", 0.5, 0.8333, 0.428], ["C", 0.5, 0.3333, 0.428], ["C", 0.6667, 0.6667, 0.428], ["C", 0.8333, 0.0, 0.428], ["C", 0.6667, 0.1667, 0.428], ["C", 0.8333, 0.5, 0.428], ["C", 0.0, 0.8333, 0.428], ["C", 0.0, 0.3333, 0.428], ["Si", 0.1667, 0.6667, 0.3908], ["Si", 0.3333, 0.0, 0.3908], ["Si", 0.1667, 0.1667, 0.3908], ["Si", 0.3333, 0.5, 0.3908], ["Si", 0.5, 0.8333, 0.3908], ["Si", 0.5, 0.3333, 0.3908], ["Si", 0.6667, 0.6667, 0.3908], ["Si", 0.8333, 0.0, 0.3908], ["Si", 0.6667, 0.1667, 0.3908], ["Si", 0.8333, 0.5, 0.3908], ["Si", 0.0, 0.8333, 0.3908], ["Si", 0.0, 0.3333, 0.3908], ["C", 1.0, 0.5, 0.3785], ["C", 0.1667, 0.8333, 0.3785], ["C", 0.0, 0.0, 0.3785], ["C", 0.1667, 0.3333, 0.3785], ["C", 0.3333, 0.6667, 0.3785], ["C", 0.3333, 0.1667, 0.3785], ["C", 0.5, 0.5, 0.3785], ["C", 0.6667, 0.8333, 0.3785], ["C", 0.5, 1.0, 0.3785], ["C", 0.6667, 0.3333, 0.3785], ["C", 0.8333, 0.6667, 0.3785], ["C", 0.8333, 0.1667, 0.3785], ["Si", 1.0, 0.5, 0.3412], ["Si", 0.1667, 0.8333, 0.3412], ["Si", 0.0, 0.0, 0.3412], ["Si", 0.1667, 0.3333, 0.3412], ["Si", 0.3333, 0.6667, 0.3412], ["Si", 0.3333, 0.1667, 0.3412], ["Si", 0.5, 0.5, 0.3412], ["Si", 0.6667, 0.8333, 0.3412], ["Si", 0.5, 1.0, 0.3412], ["Si", 0.6667, 0.3333, 0.3412], ["Si", 0.8333, 0.6667, 0.3412], ["Si", 0.8333, 0.1667, 0.3412], ["C", 0.1667, 0.6667, 0.3288], ["C", 0.3333, 0.0, 0.3288], ["C", 0.1667, 0.1667, 0.3288], ["C", 0.3333, 0.5, 0.3288], ["C", 0.5, 0.8333, 0.3288], ["C", 0.5, 0.3333, 0.3288], ["C", 0.6667, 0.6667, 0.3288], ["C", 0.8333, 0.0, 0.3288], ["C", 0.6667, 0.1667, 0.3288], ["C", 0.8333, 0.5, 0.3288], ["C", 0.0, 0.8333, 0.3288], ["C", 0.0, 0.3333, 0.3288], ["H", 0.1667, 0.6667, 0.3078], ["H", 0.3333, 0.0, 0.3078], ["H", 0.1667, 0.1667, 0.3078], ["H", 0.3333, 0.5, 0.3078], ["H", 0.5, 0.8333, 0.3078], ["H", 0.5, 0.3333, 0.3078], ["H", 0.6667, 0.6667, 0.3078], ["H", 0.8333, 0.0, 0.3078], ["H", 0.6667, 0.1667, 0.3078], ["H", 0.8333, 0.5, 0.3078], ["H", 0.0, 0.8333, 0.3078], ["H", 0.0, 0.3333, 0.3078], ["Si", 0.9983, 0.4973, 0.9971], ["Si", 0.1668, 0.8268, 0.9986], ["Si", 0.9985, 0.0083, 0.9982], ["Si", 0.1657, 0.336, 0.9973], ["Si", 0.3371, 0.6692, 0.9994], ["Si", 0.329, 0.1644, 0.9979], ["Si", 0.5001, 0.5018, 0.9988], ["Si", 0.6706, 0.8417, 0.0002], ["Si", 0.499, 0.0001, 0.0091], ["Si", 0.6572, 0.3289, 0.9988], ["Si", 0.8334, 0.6681, 0.0064], ["Si", 0.8263, 0.1641, 0.9995], ["C", 0.1655, 0.6628, 0.0117], ["C", 0.3295, 0.9979, 0.0122], ["C", 0.1666, 0.169, 0.0114], ["C", 0.3342, 0.5011, 0.0115], ["C", 0.5022, 0.8348, 0.0136], ["C", 0.4954, 0.3333, 0.0115], ["C", 0.6662, 0.6699, 0.0121], ["C", 0.8335, 0.0026, 0.0129], ["C", 0.6642, 0.1694, 0.0137], ["C", 0.8301, 0.4979, 0.0111], ["C", 0.0018, 0.8368, 0.0109], ["C", 0.9967, 0.3321, 0.011], ["Si", 0.1661, 0.6647, 0.0488], ["Si", 0.3318, 0.9996, 0.0501], ["Si", 0.1668, 0.1683, 0.0485], ["Si", 0.3324, 0.4988, 0.0487], ["Si", 0.5005, 0.833, 0.0506], ["Si", 0.498, 0.3332, 0.0488], ["Si", 0.6661, 0.6671, 0.05], ["Si", 0.8342, 0.0012, 0.0494], ["Si", 0.667, 0.1678, 0.0506], ["Si", 0.8329, 0.499, 0.0495], ["Si", 0.0007, 0.8344, 0.0495], ["Si", 0.0005, 0.3331, 0.0484], ["C", 0.1667, 0.5, 0.0619], ["C", 0.3333, 0.8333, 0.0619], ["C", 0.1667, 1.0, 0.0619], ["C", 0.3333, 0.3333, 0.0619], ["C", 0.5, 0.6667, 0.0619], ["C", 0.5, 0.1667, 0.0619], ["C", 0.6667, 0.5, 0.0619], ["C", 0.8333, 0.8333, 0.0619], ["C", 0.6667, 1.0, 0.0619], ["C", 0.8333, 0.3333, 0.0619], ["C", 0.0, 0.6667, 0.0619], ["C", 0.0, 0.1667, 0.0619], ["Si", 0.1667, 0.5, 0.0991], ["Si", 0.3333, 0.8333, 0.0991], ["Si", 0.1667, 1.0, 0.0991], ["Si", 0.3333, 0.3333, 0.0991], ["Si", 0.5, 0.6667, 0.0991], ["Si", 0.5, 0.1667, 0.0991], ["Si", 0.6667, 0.5, 0.0991], ["Si", 0.8333, 0.8333, 0.0991], ["Si", 0.6667, 1.0, 0.0991], ["Si", 0.8333, 0.3333, 0.0991], ["Si", 0.0, 0.6667, 0.0991], ["Si", 0.0, 0.1667, 0.0991], ["C", 0.1667, 0.6667, 0.1116], ["C", 0.3333, 0.0, 0.1116], ["C", 0.1667, 0.1667, 0.1116], ["C", 0.3333, 0.5, 0.1116], ["C", 0.5, 0.8333, 0.1116], ["C", 0.5, 0.3333, 0.1116], ["C", 0.6667, 0.6667, 0.1116], ["C", 0.8333, 0.0, 0.1116], ["C", 0.6667, 0.1667, 0.1116], ["C", 0.8333, 0.5, 0.1116], ["C", 0.0, 0.8333, 0.1116], ["C", 0.0, 0.3333, 0.1116], ["Si", 0.1667, 0.6667, 0.1487], ["Si", 0.3333, 0.0, 0.1487], ["Si", 0.1667, 0.1667, 0.1487], ["Si", 0.3333, 0.5, 0.1487], ["Si", 0.5, 0.8333, 0.1487], ["Si", 0.5, 0.3333, 0.1487], ["Si", 0.6667, 0.6667, 0.1487], ["Si", 0.8333, 0.0, 0.1487], ["Si", 0.6667, 0.1667, 0.1487], ["Si", 0.8333, 0.5, 0.1487], ["Si", 0.0, 0.8333, 0.1487], ["Si", 0.0, 0.3333, 0.1487], ["C", 1.0, 0.5, 0.161], ["C", 0.1667, 0.8333, 0.161], ["C", 0.0, 0.0, 0.161], ["C", 0.1667, 0.3333, 0.161], ["C", 0.3333, 0.6667, 0.161], ["C", 0.3333, 0.1667, 0.161], ["C", 0.5, 0.5, 0.161], ["C", 0.6667, 0.8333, 0.161], ["C", 0.5, 1.0, 0.161], ["C", 0.6667, 0.3333, 0.161], ["C", 0.8333, 0.6667, 0.161], ["C", 0.8333, 0.1667, 0.161], ["Si", 1.0, 0.5, 0.1983], ["Si", 0.1667, 0.8333, 0.1983], ["Si", 0.0, 0.0, 0.1983], ["Si", 0.1667, 0.3333, 0.1983], ["Si", 0.3333, 0.6667, 0.1983], ["Si", 0.3333, 0.1667, 0.1983], ["Si", 0.5, 0.5, 0.1983], ["Si", 0.6667, 0.8333, 0.1983], ["Si", 0.5, 1.0, 0.1983], ["Si", 0.6667, 0.3333, 0.1983], ["Si", 0.8333, 0.6667, 0.1983], ["Si", 0.8333, 0.1667, 0.1983], ["C", 0.1667, 0.6667, 0.2107], ["C", 0.3333, 0.0, 0.2107], ["C", 0.1667, 0.1667, 0.2107], ["C", 0.3333, 0.5, 0.2107], ["C", 0.5, 0.8333, 0.2107], ["C", 0.5, 0.3333, 0.2107], ["C", 0.6667, 0.6667, 0.2107], ["C", 0.8333, 0.0, 0.2107], ["C", 0.6667, 0.1667, 0.2107], ["C", 0.8333, 0.5, 0.2107], ["C", 0.0, 0.8333, 0.2107], ["C", 0.0, 0.3333, 0.2107], ["H", 0.1667, 0.6667, 0.2318], ["H", 0.3333, 0.0, 0.2318], ["H", 0.1667, 0.1667, 0.2318], ["H", 0.3333, 0.5, 0.2318], ["H", 0.5, 0.8333, 0.2318], ["H", 0.5, 0.3333, 0.2318], ["H", 0.6667, 0.6667, 0.2318], ["H", 0.8333, 0.0, 0.2318], ["H", 0.6667, 0.1667, 0.2318], ["H", 0.8333, 0.5, 0.2318], ["H", 0.0, 0.8333, 0.2318], ["H", 0.0, 0.3333, 0.2318], ["Ba", 0.3926, 0.3475, 0.6693], ["O", 0.844, 0.8705, 0.7115], ["Ba", 0.7666, 0.7656, 0.825], ["O", 0.7731, 0.7183, 0.9323], ["O", 0.973, 0.4953, 0.8951], ["O", 0.621, 0.2548, 0.8152], ["Ba", 0.4469, 0.9564, 0.7423], ["O", 0.5531, 0.3824, 0.9013], ["O", 0.6892, 0.3232, 0.5712], ["O", 0.6635, 0.4441, 0.652], ["Ba", 0.3366, 0.9178, 0.6059], ["Ba", 0.5852, 0.6423, 0.7379], ["O", 0.4906, 0.9434, 0.6904], ["O", 0.7851, 0.1449, 0.9691], ["Ba", 0.0134, 0.8333, 0.7434], ["Ba", 0.5438, 0.3441, 0.6066], ["O", 0.0058, 0.5098, 0.7513], ["O", 0.5608, 0.7544, 0.847], ["O", 0.6346, 0.8542, 0.6484], ["Ba", 0.346, 0.323, 0.9327], ["O", 0.3872, 0.1237, 0.6405], ["Ba", 0.7735, 0.4755, 0.9312], ["O", 0.525, 0.5225, 0.9665], ["Ba", 0.3707, 0.7235, 0.8126], ["O", 0.8366, 0.0576, 0.8111], ["O", 0.3373, 0.1598, 0.5735], ["Ba", 0.232, 0.9263, 0.6761], ["O", 0.9922, 0.0167, 0.9668], ["Ti", 0.1835, 0.5117, 0.7586], ["O", 0.6813, 0.1314, 0.9066], ["Ba", 0.4491, 0.5169, 0.8727], ["O", 0.9953, 0.8723, 0.6358], ["O", 0.738, 0.0907, 0.7596], ["O", 0.6044, 0.4872, 0.8365], ["O", 0.1165, 0.2294, 0.68], ["O", 0.3296, 0.4196, 0.6276], ["O", 0.1607, 0.4373, 0.7915], ["Ti", 0.8137, 0.9963, 0.7776], ["Ti", 0.6063, 0.6952, 0.9445], ["O", 0.9854, 0.4916, 0.5725], ["Ba", 0.1204, 0.7776, 0.8686], ["O", 0.3733, 0.6957, 0.9688], ["O", 0.3279, 0.6719, 0.5742], ["O", 0.4919, 0.6801, 0.9172], ["O", 0.2622, 0.9441, 0.7847], ["O", 0.1408, 0.8235, 0.5724], ["Ba", 0.5054, 0.8925, 0.8805], ["O", 0.2599, 0.0214, 0.7244], ["O", 0.5362, 0.422, 0.7779], ["O", 0.3294, 0.2096, 0.8154], ["O", 0.5277, 0.0091, 0.5723], ["Ba", 0.2834, 0.217, 0.7572], ["Ti", 0.4819, 0.7946, 0.6705], ["Ba", 0.8508, 0.317, 0.793], ["Ba", 0.6803, 0.2236, 0.6632], ["O", 0.9996, 0.0588, 0.7658], ["O", 0.1701, 0.3461, 0.9655], ["Ba", 0.1645, 0.4836, 0.6837], ["Ti", 0.0717, 0.4402, 0.8725], ["Ti", 0.9077, 0.5021, 0.7192], ["Ba", 0.9343, 0.2167, 0.9313], ["Ti", 0.2636, 0.0051, 0.8172], ["Ba", 0.8032, 0.1569, 0.587], ["Ba", 0.5168, 0.0492, 0.9453], ["Ti", 0.528, 0.3531, 0.8103], ["O", 0.2271, 0.6069, 0.8606], ["O", 0.3429, 0.9276, 0.8393], ["O", 0.9884, 0.9978, 0.5722], ["O", 0.7612, 0.5369, 0.7229], ["Ba", 0.6853, 0.3009, 0.8673], ["O", 0.4583, 0.6374, 0.6893], ["O", 0.146, 0.3371, 0.8889], ["O", 0.3449, 0.6888, 0.7592], ["O", 0.3197, 0.7316, 0.6492], ["O", 0.2076, 0.3992, 0.7351], ["O", 0.8849, 0.2332, 0.6308], ["Ba", 0.087, 0.2077, 0.8271], ["O", 0.1358, 0.318, 0.573], ["O", 0.5333, 0.5158, 0.5725], ["O", 0.1708, 0.8215, 0.9672], ["Ba", 0.5076, 0.6768, 0.6075], ["O", 0.9868, 0.4952, 0.9655], ["Ba", 0.8065, 0.6805, 0.6749], ["Ba", 0.9055, 0.0335, 0.6572], ["Ba", 0.1704, 0.1569, 0.6082], ["O", 0.6891, 0.8407, 0.5724], ["O", 0.7014, 0.8011, 0.7787], ["Ba", 0.2079, 0.6294, 0.9331], ["O", 0.2744, 0.8724, 0.9079], ["O", 0.3263, 0.1444, 0.9664], ["O", 0.0835, 0.9368, 0.8315], ["O", 0.9491, 0.3452, 0.8458], ["O", 0.6664, 0.8445, 0.9683], ["O", 0.035, 0.6553, 0.6995], ["Ba", 0.1305, 0.4842, 0.6098], ["Ba", 0.9368, 0.1424, 0.7203], ["O", 0.8725, 0.3418, 0.7008], ["Ba", 0.8981, 0.7516, 0.5937], ["Ba", 0.0708, 0.9074, 0.9347], ["O", 0.6417, 0.3095, 0.9676]]}, "definitions": "The barrier for holes is the channel's valence edge less the insulator's, and that for electrons is the insulator's conduction edge less the channel's. By our own rule, the glass's valence edge passes over one filled level for every 20 anions, which in oxides usually puts it 0.2 to 0.7 eV under the highest, and with nitrogen can put it further. Its conduction edge passes over up to as many empty levels that are spread over fewer than ten atoms.", "run_times": ["r²SCAN and HSE06 on the channel's crystal (8 atoms): 8 s on 16 vCPUs (Intel Xeon).", "melt, quench and vibrations of the glass with PET-MAD, 6 runs (88 atoms): 567 to 1,671 s each on 4 vCPUs (AMD EPYC, Intel Xeon).", "r²SCAN relaxation of the glass in the DFT code, 6 runs (88 atoms): 471 to 1,022 s each on 16 vCPUs (Intel Xeon).", "levels of the glass in the DFT code, once with HSE06 and twice with dielectric-dependent PBE0, 6 runs (88 atoms): 453 to 738 s each on 16 vCPUs (Intel Xeon).", "melt and quench of the insulator on the channel with PET-MAD, 10 runs (268 atoms): 970 to 1,612 s each on 16 vCPUs (AMD EPYC).", "r²SCAN relaxation of the stack in the DFT code, 10 runs (364 atoms): 248 to 932 s each on 16 vCPUs (AMD EPYC, Intel Xeon)."]}